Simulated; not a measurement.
{"fragment": "SiCl2", "formula": "SiCl2", "face": "NiSi(111)", "about": "Part of a network of reactions for the thermal atomic layer deposition of NiSi on itself. The slab was cut from the crystal at rev-vdW-DF2's lattice (a = 5.156, b = 3.364, c = 5.600 Å), and is 8.2 Å thick, with its lowest 57% of atoms held and Ni and Si outermost. In rev-vdW-DF2 it had the lowest surface energy, by only 1 to 3%, of 39 endings of 9 low-index faces that aren't polar, each in its smallest cell, at chemical potentials midway between those of the film's equilibria with its two neighbouring solids. In rev-vdW-DF2's tests of this slab with Cl, CO and an adatom, a finer k-mesh than the energies' moved an energy of adsorption by up to 0.01 eV (0.8%), a wider cell (where the site was the same) by 0.009 eV (0.7%), and more held layers by 0.03 eV (2.3%), where the percentages are of those energies' mean size.", "method": "Plane-wave PAW DFT. rev-vdW-DF2 made the structures and vibrations, from starts that learned potentials proposed, and r²SCAN+rVV10, optB88-vdW and RPBE are single points on those structures. optB88-vdW is close kin to rev-vdW-DF2, so their agreement shows little, and RPBE has no dispersion, so it binds large fragments too weakly. A star marks what is adsorbed. Each fragment is alone in its cell on a clean face, where a film that grows is crowded and rough. Energies are electronic, with no zero-point energy unless they say so. The slab is Ni42Si48, with its lowest 51 atoms held, in a cell of 1.16 nm² by 25 Å, with a dipole correction. Its k-mesh is 2×2 shifted for structures and 3×3 shifted for energies, which are extrapolated from a Gaussian smearing of 0.2 eV. Each energy had a search for lower electronic states. rev-vdW-DF2's also tested for a magnet, and the other methods have spin only where it found one. Free molecules and solids were relaxed in rev-vdW-DF2 too, in cells and meshes of their own, and each method has one cutoff for them and the slab. Atoms count as bonded within 1.22 times the sum of their covalent radii plus 0.1 Å, and hollows of different stacking aren't told apart. Wavenumbers are with the slab held still, so by the reduced mass the stretch of a bond to one of its atoms is too low, by up to about half where that atom is much the lighter.", "search": "The learned potential PET-MAD relaxed 112 starts, which were made by docking it at random sites. It then tried 64 changes to the lowest. Another learned potential relaxed 144 more starts. DFT relaxed 5 of the proposed structures.", "known_errors": ["Against 9 binding energies of H, O and small molecules on Ru, Rh and Ir, derived from measurements, the mean absolute error was 0.33 eV (29% of the mean size) in rev-vdW-DF2, 0.49 (43%) in r²SCAN+rVV10, 0.33 (29%) in optB88-vdW and 0.29 (25%) in RPBE. In rev-vdW-DF2, all of them were too strong. RPBE's error is mostly that of NH₃ and two alkanes, which it binds too weakly or not at all. In rev-vdW-DF2, 7 differences between them of over 0.2 eV (0.61 on average) were 25% off, and 100% had the right sign. So rev-vdW-DF2 missed our pass mark (0.2 eV and 25%, with differences under 50% off and 85% right in sign). Trends between faces are barely tested. No measured case had a halogen, a precursor or a large ligand, or was on Mo or a compound.", "A random 75 early fragments were searched again, about three times as hard and from another seed. In rev-vdW-DF2 that found a state over 0.1 eV lower (3% of a mean formation energy) in 6 of them, by at most 0.8 eV. The larger ones among them had had about 50 to 65 starts on PET-MAD, where later ones have 112."], "first_starts_that_became_something_else_on_PET-MAD": {"SiCl* + Cl*": 36, "2 Cl* + Si*": 3}, "adsorption_energy_eV": {"reaction": "SiCl2(g) → SiCl2*", "rev-vdW-DF2": -2.4, "r²SCAN+rVV10": -2.8, "optB88-vdW": -2.39, "RPBE": -1.79, "range": "1.01 eV, 43% of their mean size (0.41 eV without RPBE)", "signs": "agree"}, "formation_energy_eV": {"reaction": "2 HCl(g) + SiH4(g) → SiCl2* + 3 H2(g)", "rev-vdW-DF2": -2.6, "r²SCAN+rVV10": -2.71, "optB88-vdW": -2.64, "RPBE": -1.87, "range": "0.84 eV, 34% of their mean size (0.11 eV without RPBE)", "signs": "agree"}, "desorption": {"about": "Whole, by detailed balance with an ideal gas, assuming that every collision sticks with no barrier, on 15 sites a nm². It may react sooner. The adsorbate's atoms vibrate harmonically on a rigid slab, with imaginary modes and those under 50 cm⁻¹ raised to that, which understates the entropy of what is loosely bound.", "°C": [200, 300, 400], "rev-vdW-DF2_zero_point_change_on_adsorbing_eV": 0.05, "free_energy_of_adsorption_at_10_Pa_eV": {"rev-vdW-DF2": [-1.08, -0.82, -0.56], "r²SCAN+rVV10": [-1.48, -1.22, -0.96], "optB88-vdW": [-1.07, -0.81, -0.56], "RPBE": [-0.47, -0.21, 0.04]}, "log10_rate_constant_per_s": {"rev-vdW-DF2": [-7.6, -3.3, -0.4], "r²SCAN+rVV10": [-11.8, -6.9, -3.4], "optB88-vdW": [-7.5, -3.3, -0.3], "RPBE": [-1.1, 2.0, 4.2], "range": [10.7, 8.9, 7.6], "range_without_RPBE": [4.3, 3.6, 3.1]}}, "in_rev-vdW-DF2": {"bonded": "Si to 2 Si", "bonds_to_the_slab_Å": {"Si2–Si(s)": [2.37, 2.42]}, "own_bonds_Å": {"Cl1–Si2": 2.09, "Si2–Cl3": 2.08}, "bader_charge_e": -0.17, "bader_charges_e": {"Cl1": -0.73, "Si2": 1.3, "Cl3": -0.73}, "work_function_eV": {"clean": 4.92, "with_it": 5.19}, "largest_move_of_a_slab_atom_Å": 0.18, "wavenumbers_cm-1": "38 61 69 114 122 224 297 494 510", "poses_and_their_eV_above_it_on_the_structures_mesh": [["Si to 2 Si", 0.0], ["Si to 1 Ni and 1 Si", 0.25], ["Si to 1 Ni and 3 Si", 0.28], ["Si to 2 Si; Cl to 1 Si", 0.39], ["Si to 2 Ni and 1 Si; Cl to 1 Si", 0.46]], "structure_Å": "Cl1 0.00 0.00 2.65; Si2 0.39 -1.80 1.67; Cl3 0.57 -3.21 3.18; Si(s) -1.07 -2.49 -0.13; Si(s) 2.08 -1.67 0.01"}, "run_times": ["a search for a fragment's poses with the learned potential PET-MAD (93 atoms): 451 s on 16 vCPUs (AMD EPYC).", "relaxations with a learned potential, and not DFT (93 atoms): 15 s on one shared H100.", "rev-vdW-DF2 relaxation of a slab, 6 runs (90 to 93 atoms): 40 to 106 s each on 16 vCPUs (AMD EPYC).", "rev-vdW-DF2 single point on a slab, with a search for lower electronic states, 3 runs (90 to 93 atoms): 27 to 392 s each on 16 vCPUs (AMD EPYC).", "r²SCAN+rVV10 single point on a slab, with a search for lower electronic states, 2 runs (90 to 93 atoms): 126 to 191 s each on 16 vCPUs (AMD EPYC).", "optB88-vdW single point on a slab, with a search for lower electronic states, 2 runs (90 to 93 atoms): 44 to 61 s each on 16 vCPUs (AMD EPYC).", "RPBE single point on a slab, with a search for lower electronic states, 2 runs (90 to 93 atoms): 29 to 64 s each on 16 vCPUs (AMD EPYC).", "rev-vdW-DF2 force constants of an adsorbate by finite differences in the DFT code (93 atoms): 357 s on 16 vCPUs (AMD EPYC)."]}